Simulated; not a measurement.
{"formula": "Sr3O2I2", "space_group": "C2/m", "property": "band gap", "method": {"name": "HSE06, without phonons or spin–orbit coupling, but for the values that name the coupling", "program": "dft", "known_error": "In our tests on crystals other than halides to which it gave 4 to 6 eV, HSE06 missed 14 measured band gaps by 0.4 eV on average, nearly always too narrow, and 28 edges of absorption by as much, either way."}, "notes": ["The change that spin–orbit coupling makes to the gap is from HSE06 made self-consistent with it.", "Coordinates of k are in the reciprocal axes of the conventional cell."], "values": {"band_gap_eV": 4.11, "gap_type": "indirect, but nearly direct", "valence_top_at": "zone-boundary point k = (0.5, 0.5, 0)", "conduction_bottom_at": "Γ", "least_direct_gap_eV": 4.13, "least_direct_gap_at": "Γ", "band_gap_with_spin_orbit_eV": 4.08, "gap_type_with_spin_orbit": "direct, or nearly so", "least_direct_gap_with_spin_orbit_eV": 4.08}, "structure": {"cell": {"a": 13.587, "b": 4.154, "c": 8.41, "beta": 124.62}, "sites": [["Sr", "2a", 0, 0, 0], ["Sr", "4i", 0.1991, 0, 0.7935], ["O", "4i", 0.1949, 0, 0.0732], ["I", "4i", 0.4224, 0, 0.6408]], "relaxed_in": "r²SCAN+rVV10", "starting_structure": "a calculated one from the Alexandria database"}, "ground_state": {"method": "r²SCAN+rVV10", "program": "dft", "energy_above_hull_meV_per_atom": 48, "band_gap_eV": 3.24, "band_gap_with_spin_orbit_eV": 3.25, "magnetic_order": "none"}, "run_times": {"this_property": ["HSE06 single point with band energies (7 atoms, 36 k-points, bands at 3 k-points): 5 s on 16 vCPUs (AMD EPYC).", "HSE06 single point (7 atoms, 24 k-points): 14 s on 16 vCPUs (Intel Xeon).", "HSE06+SOC single point (7 atoms, 24 k-points): 20 s on 16 vCPUs (AMD EPYC).", "Together these used 10 vCPU-minutes."]}}